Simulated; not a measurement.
{"formula": "NaCoNp2S4", "space_group": "Cmcm", "property": "electric field gradients and quadrupole couplings", "method": {"name": "r²SCAN", "program": "dft", "known_error": "In our tests on 74 crystals, none a known magnet or with a U, 83 quadrupole couplings lay typically 10% from the measured ones, but small ones can be far off, and in four salts with nearly degenerate d orbitals Fe's Mössbauer splittings were mostly 1.6 to 3 times too large."}, "notes": ["The gradients are for atoms at rest. Vzz is the tensor's principal value of largest size. A coupling is the size of eQVzz/h, for the isotope's tabulated quadrupole moment Q (Stone, IAEA, INDC(NDS)-0833, 2021). A site's number counts its element's sites in the structure's order.", "Spin–orbit coupling is left out, which can move the gradients at and beside Np. In our tests it moved some heavy elements' by next to nothing, and Bi's in Bi₂Se₃ by over half.", "The gradients are those of the magnetic state, whose order, uneven filling of the orbitals or slight distortion can give a site a gradient or an asymmetry that the structure's symmetry forbids. Where it makes a site's atoms differ, the largest is given. An NQR line leaves out the hyperfine field of that order, which would split it.", "The remaining notes are on the crystal's structure and ground state.", "A partly filled 5f shell has several states in r²SCAN, and a calculation can end in one that is up to 0.1 eV per atom above the lowest, with another gap and another ranking of the magnetic orders.", "The ground state's moments on neptunium are the spins alone, without the orbital moments that spin–orbit coupling brings. The real moments on neptunium, and their order, may be quite different, or they may vanish.", "r²SCAN puts the filled 5f levels of neptunium too high and the empty ones too low, so the real gap may be much wider than r²SCAN's. Spin–orbit coupling, which is left out, splits the 5f bands of neptunium, and may change the band gap markedly.", "r²SCAN can choose the wrong magnetic order, or give one to a crystal that really has none.", "r²SCAN puts the magnetic metals Cr, Fe and Co too low in energy beside many of their compounds, so this crystal's energy above the hull may be too high."], "caution": "Some of these results are doubtful; see the notes after them.", "structure": {"cell": {"a": 3.966, "b": 13.394, "c": 13.922}, "sites": [["Na", "4c", 0, 0.0963, 0.25], ["Co", "4c", 0, 0.8273, 0.25], ["Np", "8f", 0, 0.365, 0.0639], ["S", "4a", 0, 0, 0], ["S", "4c", 0, 0.4339, 0.25], ["S", "8f", 0, 0.27, 0.6177]], "relaxed_in": "r²SCAN", "starting_structure": "a calculated one from the Alexandria database"}, "values": {"sites": {"Na": {"Vzz_1e21_V_per_m2": 0.38, "asymmetry": 0.06, "Vzz_axis": "along c", "isotope": "23Na", "quadrupole_coupling_size_MHz": 0.952, "highest_NQR_line_MHz": 0.476}, "Co": {"Vzz_1e21_V_per_m2": 4.84, "asymmetry": 0.01, "isotope": "59Co", "quadrupole_coupling_size_MHz": 49.2, "highest_NQR_line_MHz": 10.5}, "Np": {"Vzz_1e21_V_per_m2": null}, "S1": {"Vzz_1e21_V_per_m2": -0.87, "asymmetry": 0.09, "isotope": "33S", "quadrupole_coupling_size_MHz": 1.46, "highest_NQR_line_MHz": 0.732}, "S2": {"Vzz_1e21_V_per_m2": -4.89, "asymmetry": 0.95, "isotope": "33S", "quadrupole_coupling_size_MHz": 8.2, "highest_NQR_line_MHz": 4.68}, "S3": {"Vzz_1e21_V_per_m2": 3.34, "asymmetry": 0.52, "isotope": "33S", "quadrupole_coupling_size_MHz": 5.6, "highest_NQR_line_MHz": 2.92}}}, "ground_state": {"method": "r²SCAN", "program": "dft", "energy_above_hull_meV_per_atom": 85, "magnetic_order": "antiferromagnetic"}, "notes_on_the_results": {"notes": ["In 10²¹ V/m², Vzz comes out as −5.82 (asymmetry 0.58) at Np. That isn't given as a value, since the f shell may be partly filled, and this calculation can't be relied on for which of its orbitals are filled.", "Where the asymmetry is near 1, Vzz's sign and axis say little."]}, "run_times": {"this_property": ["r²SCAN single point with electric field gradients (32 atoms, 126 k-points, spin-polarised): 30 min on 16 vCPUs (Intel Xeon)."]}}